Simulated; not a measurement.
{"formula": "Ba3P6O6N8", "space_group": "P-3", "property": "point defect", "of": {"defect": "C on O's site"}, "method": {"name": "r²SCAN supercell at one k-point, searched from several starting structures in PBEsol, relaxed in VASP, given its energies by single points in our DFT code, corrected for its size, and set against HSE06's band edges", "program": "VASP 6.6.1 for the supercells' structures, with our DFT code for their energies, our DFT code for the band edges and the permittivity, and pydefect 0.10.1 for the correction", "known_error": "Twenty-four acceptors' levels were 0.26 eV from measured ones on average, and mostly too deep; formation energies were 0.5 eV off for Schottky and Frenkel pairs, nearly all in halides, and a like calculation of neutral oxygen vacancies was 0.8 eV off. All those tests but the oxygen vacancies' had VASP's energies for the supercells, and not our DFT code's. The cells weren't relaxed again in our DFT code, which would usually change the energies only slightly. A capture's relaxation and emission peak are more sensitive to that."}, "notes": ["Charges from +4 to −2 were calculated, in a supercell of 69 atoms whose images lie 9.8 Å apart. There, at one mean-value k-point, away from Γ, VASP relaxed 23 defect structures with PBEsol, and then, with r²SCAN, the best at each charge that the defect held. A relaxation stops, often at its first step in the second functional, once it is predicted to gain under 4 meV more in the first or 8 meV in the second, and that gain is counted. One that runs out of steps may have up to 50 meV left. The size correction (after Kumagai and Oba) uses a static permittivity of 9.9 to 11.0 by axis.", "The remaining notes are on the crystal's structure and ground state.", "The gap in r²SCAN is typically 20 to 30% too narrow, by our tests."], "values": {"host_band_gap_eV": 6.03, "stable_charges": null, "transition_levels": [{"charges": "+3/+2", "above_valence_band_eV": 0.45, "below_conduction_band_eV": 5.58}, {"charges": "+2/+1", "above_valence_band_eV": 0.76, "below_conduction_band_eV": 5.26}, {"charges": "+1/0", "above_valence_band_eV": 1.44, "below_conduction_band_eV": 4.59}, {"charges": "0/-1", "above_valence_band_eV": 2.71, "below_conduction_band_eV": 3.32}, {"charges": "-1/-2", "above_valence_band_eV": 3.52, "below_conduction_band_eV": 2.5}], "formation_energy_with_fermi_level_at_valence_band_top_eV": {"+4": null, "+3": 1.79, "+2": 2.24, "+1": 3.0, "0": 4.44, "-1": 7.15, "-2": 10.67}, "formation_energy_with_fermi_level_in_mid_gap_eV": 4.13, "growth_for_these_energies": {"chemical_potentials_from_elements_at_0_K_eV": {"C": 0.0, "O": -3.84}, "in_equilibrium_with": ["elemental C", "solid Ba₃P₁₄ from the Materials Project", "solid BaP₁₀ from the Materials Project", "solid Ba₃(PO₄)₂ from the Materials Project"]}, "unpaired_electrons": {"+3": 1, "+2": 0, "+1": 1, "0": 2, "-1": 1, "-2": 0}}, "structure": {"cell": {"a": 7.419, "c": 6.333}, "sites": [["Ba", "1a", 0, 0, 0], ["Ba", "2d", "1/3", "2/3", 0.1146], ["P", "6g", 0.1763, 0.4002, 0.6027], ["O", "6g", 0.0772, 0.3679, 0.8211], ["N", "2d", "1/3", "2/3", 0.5724], ["N", "6g", 0.0229, 0.3283, 0.4019]], "relaxed_in": "r²SCAN", "starting_structure": "a measured one from the Crystallography Open Database"}, "ground_state": {"method": "r²SCAN", "program": "our DFT code", "energy_above_hull_meV_per_atom": 0, "magnetic_order": "none"}, "notes_on_the_results": {"notes": ["Aligned by the mean electrostatic potential, HSE06's valence-band top lies 0.64 eV below r²SCAN's, and its conduction-band bottom 0.28 eV above r²SCAN's, whose gap is 5.11 eV with the supercell's settings. Unless it is said below, a deep level stays put while those edges move, so its depth changes by that edge's shift.", "The formation energies and levels are from single points in our DFT code with r²SCAN, at the same k-point, on the structures that VASP relaxed: the perfect cell's and the defect's at charges of +4, +3, +2, +1, 0, −1 and −2. The elements' energies are our DFT code's too, as the chemical potentials are. The structures, the spins, the orbitals that decide which states count and the relaxation that follows a capture are VASP's. So are r²SCAN's own gap and band edges above, and the energy by which the perfect crystal traps a carrier, which therefore compares only roughly with the energies here.", "At a charge of −2, it has 1 P at 1.59 Å, where O had 1 P at 1.53 Å, and lies 0.3 Å off the site. At a charge of −1, with one unpaired electron and 71% of the atoms' spin on one C, it has 1 P at 1.66 Å, where O had 1 P at 1.53 Å. At a charge of 0, with two unpaired electrons and 73% of the atoms' spin on one C, it has 1 P at 1.73 Å, where O had 1 P at 1.53 Å. At a charge of +1, with one unpaired electron and 70% of the atoms' spin on one C, it has 1 N at 1.55 Å and 1 P at 1.78 Å, where O had 1 P at 1.53 Å, and lies 1.1 Å off the site. At a charge of +2, it has 1 N at 1.41 Å, where O had 1 P at 1.53 Å (of which 1 P is now 1.78 Å away), and lies 1.4 Å off the site.", "At a charge of +4 it or the atoms near it can rearrange, but the best such structure that was found didn't come out stable: it has 1 O at 1.23 Å and 1 N at 1.33 Å, where O had 1 P at 1.53 Å (of which 1 P is now 1.79 Å away), and lies 1.6 Å off the site, and one O atom has moved 1.5 Å towards the defect's site.", "By these energies the crystal can't form from N₂ and O₂ at 1000 K and 1 bar (−1.03 eV for N and −1.10 eV for O), so the growth that needs the least of those gases is taken, whether or not it is the best.", "Where this defect's charge is +4, an atom has left its site, or a carrier lies some way off, so the defect has no clear centre. The size correction's point charge is then put at whichever of several places, among the defect's parts, makes the correction largest. One point charge describes so extended a defect only roughly, so that energy and its levels are less sure.", "With the Fermi level less than 0.69 eV below the conduction-band bottom its energy is below zero, so it would form until it had pushed the Fermi level back.", "The size correction reaches 2.9 eV, so the energy at a charge of +4 is less sure. The level (+3/+2) lies inside r²SCAN's own valence band, and would leave the gap if it moved with that edge to HSE06's. By this method, the last hole at a charge of +3 is bound hardly more deeply, if at all, than one that traps itself in the perfect crystal, which gains 0.23 eV with its self-interaction avoided. So it may belong or pass to the host, and that charge may not be stable. Its structure at a charge of +3 isn't described here, and may differ by bonds that are broken or made. Each charge's spin was chosen at a k-point that splits degenerate levels, and in PBEsol unless another came close there, so a higher one may be the true one. Only the nearest neighbours are listed, so longer bonds may be left out. HSE06 often makes so wide a gap too narrow, by a few tenths of an eV or, in the widest, by over 2 eV, so levels may lie further from one edge or both than is given, and one just inside the true gap may be missed. The edges' error also passes into the formation energies of charged states, and of those with a shallow or localised carrier.", "At one or more charges, the potentials at the distant atoms, on which the correction for the supercell's size is aligned, disagree among themselves. So that correction is unusually uncertain there, and the values that it's likeliest to spoil aren't given.", "With two or more holes, this defect may have a lower structure than the search found, since the atoms around it can then bond or move in more ways than were tried. So the values that this is likeliest to change aren't given, and the others are for the structures that were found."]}, "run_times": {"this_property": ["Our DFT code, r²SCAN single point (23 atoms, 36 k-points): 11 s on 4 vCPUs (AMD EPYC).", "Our DFT code, HSE06 single point with band energies (23 atoms, 18 k-points, bands at 2 k-points): 61 s on 16 vCPUs (AMD EPYC).", "Our DFT code, r²SCAN single point with band energies (23 atoms, 80 k-points, bands at 4 k-points): 15 s on 4 vCPUs (AMD EPYC).", "Our DFT code, r²SCAN DFPT Γ-point phonons, permittivity and Born charges with their ground state (23 atoms, 36 k-points, further k-points of its own for the field's response): 33 s on 16 vCPUs (AMD EPYC).", "pydefect, finite-size charge corrections, 26 runs: 2 to 3 s each on 4 vCPUs (AMD EPYC), summing to 69 s.", "Our DFT code, r²SCAN single point, 8 runs (69 atoms, 1 k-point): from 14 s (charged cell) to 40 s (spin-polarised, charged cell) on 4 vCPUs (Intel Xeon), summing to 3.5 min.", "Its runs, timed or not, include those on the perfect crystal, and any on an element, but not those behind its hull of competing phases."]}}